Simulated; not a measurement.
{"formula": "SiC", "space_group": "P6_3mc", "property": "relaxed structure and formation energy", "method": {"name": "r²SCAN", "program": "our DFT code", "known_error": "On alloys and other crystals with few anions or none in our tests, it missed measured formation enthalpies by 0.05 eV per atom and volumes by 1.5% on average. Its competing phases and elements may have used one too. Put on one zero, their energies agreed within 0.13 meV per atom in nine of ten, but about one magnetic run in fifty ended in another state."}, "notes": ["A learned potential took the relaxation's first steps, and DFT finished it. No distortion of lower symmetry was looked for, except any that an order of spins or orbitals brings, so the crystal may be unstable against one.", "The hull is built from a list of measured and predicted phases of these elements, in the same method. Most of those were relaxed by a learned potential and then loosely by DFT, which in a few left the potential's cell as it was.", "A label such as Si1 counts that element's sites, in the structure's order.", "A crystal with this formula and space group has been made, but this one began from another, predicted structure, and needn't have the same arrangement of atoms.", "The formation energy is relative to diamond Si and graphite.", "The list of phases keeps few compounds that are far from stable, so others may well be bound, and the lowest mixture would then be lower.", "The gap in r²SCAN is typically 20 to 30% too narrow, by our tests."], "caution": "Some of these results are doubtful; see the notes after them.", "structure": {"cell": {"a": 3.078, "c": 10.076}, "sites": [["Si", "2a", 0, 0, 0], ["Si", "2b", "1/3", "2/3", 0.2501], ["C", "2a", 0, 0, 0.1874], ["C", "2b", "1/3", "2/3", 0.4381]], "relaxed_in": "r²SCAN", "before_relaxation": {"source": "a calculated one from the Alexandria database", "space_group": "P6_3mc", "cell": {"a": 3.094, "c": 10.13}, "sites": [["Si", "2a", 0, 0, 0], ["Si", "2b", "1/3", "2/3", 0.25], ["C", "2a", 0, 0, 0.1874], ["C", "2b", "1/3", "2/3", 0.4381]]}}, "values": {"formation_energy_eV_per_atom": -0.299, "energy_above_hull_meV_per_atom": 0, "cohesive_energy_eV_per_atom": 6.44, "band_gap_eV": 2.6, "gap_is_direct": false, "least_direct_gap_eV": 3.78, "density_g_per_cm3": 3.22, "volume_Å3_per_atom": 10.33, "magnetic_order": "none", "dimensions_of_bonding": 3, "is_polar": true, "nearest_neighbours_Å": {"Si–C": 1.88}, "neighbours": {"Si1": "4 C (3 at 1.88 and 1 at 1.89 Å) [SiC₄ tetrahedron]", "Si2": "4 C at 1.89 Å [SiC₄ tetrahedron]", "C1": "4 Si at 1.89 Å", "C2": "4 Si (3 at 1.88 and 1 at 1.89 Å)"}, "shortest_distances_of_other_pairs_Å": {"Si–Si": 3.08}, "lowest_mixture_of_other_formulas": [{"formula": "C", "share_of_atoms": 0.5}, {"formula": "Si", "share_of_atoms": 0.5}], "energy_above_that_mixture_meV_per_atom": -299}, "measured": ["Measured: band gap 3.26 eV (4H, indirect).", "Measured: band gap 3.3 eV (4H).", "Measured on SiC (phase not stated): cohesive energy 6.34 eV per atom (bulk 3D crystal).", "Measured on SiC (phase not stated): cohesive energy 1230 kJ/mol (298 K, enthalpy of atomization at 25 C).", "Measured on SiC (phase not stated): cohesive energy 6.15 eV per atom.", "Measured: density 3.21 g/cm³ (mixed 4H and 6H, ceramic, sintered with 1.5 wt% C added, about 0.6 wt% O in powder).", "Measured: density 3.2 g/cm³ (4H).", "Measured: density 3.21 g/cm³ (4-layer polytype, ceramic, sintered, mixed 4H/6H, powder with 0.6 wt% O).", "Measured: formation enthalpy -66.6 kJ/mol (4H).", "Measured on SiC (3C, F-43m): smallest direct gap 6.0 eV (298 K).", "Measured on SiC (cubic, F-43m): smallest direct gap 6.0 eV (300 K).", "Measured on SiC (R3m): volume 10.36 Å³/atom (diffraction).", "Measured on SiC (R3m): volume 10.33 Å³/atom (diffraction)."], "notes_on_the_results": {"notes": ["Through its 4 C, each Si shares corners with 12 Si (Si–C–Si 109 to 110°).", "Another structure of this formula, one from the Materials Project in space group R3m, is level with the crystal, and has nearly the same volume.", "Another structure of this formula is level with the crystal within the error of its estimate. The estimate rests on a stored DFT result in VASP's r²SCAN, shifted by a fit to the scale of our DFT code's r²SCAN. Only the shift depends on a structure that a learned potential relaxed.", "No moments survive from a start with parallel spins.", "The band gap is indirect, from Γ to M. The least direct gap lies at M."]}, "run_times": {"relaxation_and_ground_state": ["The learned potential PET-MAD, first guess at the structure, which DFT may not use (8 atoms): 16 s on 4 vCPUs (AMD EPYC).", "Our DFT code, r²SCAN single point, 2 runs (8 atoms): 8 s (576 k-points) and 18 s (192 k-points, spin-polarised) on 4 vCPUs (Intel Xeon).", "Our DFT code, r²SCAN relaxation (8 atoms, 192 k-points, 5 steps): 6 s on 4 vCPUs (Intel Xeon).", "Our DFT code, r²SCAN single point with band energies, 3 runs (8 atoms, 192 k-points): from 5 s (bands at 19 k-points) to 8 s (bands at 78 k-points) on 4 vCPUs (Intel Xeon), summing to 18 s.", "Together these used 4.4 vCPU-minutes."]}}